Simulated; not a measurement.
{"formula": "C2H6CsF2Ga", "space_group": "C2/c", "property": "spin–orbit splittings at the band edges", "method": {"name": "r²SCAN with spin–orbit coupling", "program": "dft", "known_error": "In our tests on 11 semiconductors with no atom heavier than tellurium, r²SCAN's split-off energies were typically 5% under the measured ones (in Carrier and Wei, arXiv:cond-mat/0403409), while its gaps are usually too narrow, and its spin splittings have had only one test against measurement (Sakano et al., arXiv:1205.3005)."}, "notes": ["The bands, and so the gap, were made self-consistent with spin–orbit coupling, with no atom moved.", "The crystal has an inversion, which with time reversal keeps every level twofold, so no band's spins are split.", "The remaining notes are on the crystal's structure and ground state.", "The gap in r²SCAN+rVV10 is typically 20 to 30% too narrow, by our tests."], "values": {"r²SCAN_gap_without_the_coupling_eV": 5.25, "r²SCAN_gap_with_the_coupling_eV": 5.25, "valence_top_at": "Γ", "conduction_bottom_at": "Γ", "valence_spin_splitting_meV": 0, "valence_spin_splitting_coefficient_α_eV_Å": 0, "conduction_spin_splitting_meV": 0, "conduction_spin_splitting_coefficient_α_eV_Å": 0}, "structure": {"cell": {"a": 19.086, "b": 8.856, "c": 7.966, "beta": 112.22}, "sites": [["Cs", "8f", 0.1618, 0.146, 0.2589], ["Ga", "8f", 0.1211, 0.2839, 0.7271], ["C", "8f", 0.0273, 0.2918, 0.5111], ["C", "8f", 0.1786, 0.4395, 0.9008], ["H", "8f", 0.0207, 0.3071, 0.9476], ["H", "8f", 0.0203, 0.1829, 0.4417], ["H", "8f", 0.0261, 0.3815, 0.4161], ["H", "8f", 0.1424, 0.5059, 0.9515], ["H", "8f", 0.2072, 0.4829, 0.3411], ["H", "8f", 0.2221, 0.3848, 1.0168], ["F", "8f", 0.1091, 0.1266, 0.868], ["F", "8f", 0.1925, 0.1861, 0.6553]], "relaxed_in": "r²SCAN+rVV10", "starting_structure": "a calculated one from the Materials Project"}, "ground_state": {"method": "r²SCAN+rVV10", "program": "dft", "energy_above_hull_meV_per_atom": 54, "magnetic_order": "none"}, "notes_on_the_results": {"notes": ["Without the coupling, neither edge is a threefold level that lies clear of the other bands, so no split-off energy is given."]}, "run_times": {"this_property": ["r²SCAN single point, 2 runs (48 atoms): 10 s (16 k-points) and 17 s (60 k-points) on 16 vCPUs (AMD EPYC).", "r²SCAN single point with band energies, 2 runs (48 atoms, 16 k-points): 11 s (bands at 5 k-points) and 20 s (bands at 46 k-points) on 16 vCPUs (AMD EPYC).", "r²SCAN+SOC single point with band energies (48 atoms, 16 k-points, with a search for the band edges over many further k-points): 48 s on 16 vCPUs (AMD EPYC).", "Together these used 28 vCPU-minutes."]}}